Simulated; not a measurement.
{"film": "amorphous SnO₂", "gas": "H₂O", "method": "Plane-wave PAW DFT in VASP 6.6.1, at Γ, in fixed periodic cells with one neutral molecule or atom of the gas. The learned potential PET-MAD-S 1.6, with D3, proposed the sites and paths, and chose the optimiser's steps. Any structure here was then relaxed on r²SCAN+rVV10's own forces, with a cutoff of 400 eV and VASP's standard PAW datasets for most non-metals. Those settings also gave the vibrations, and leave multiple bonds such as N₂'s about 1% too long. Energies are single points at those structures, with more accurate datasets and a cutoff of 600 eV, in r²SCAN+rVV10, rev-vdW-DF2, PBE0-D3(BJ) and r²SCAN. The last lacks long-range dispersion, and any of them may prefer another site or path than the first's. Spin is assumed to be absent. Energies have no zero-point or thermal term, unless they say so.", "cells": "The film is modelled by 6 periodic cells, with no surface, which were chosen from 8 for a low energy and a wide gap. First the learned potential PET-MAD-S 1.6 quenched them from the melt at a median of about 60 K/ps, with springs to keep hot anions from pairing. r²SCAN, in an earlier build of our DFT code, then aged each by keeping whichever of over 100 local disturbances lowered it, and r²SCAN+rVV10 relaxed it to zero stress. This case tried 5 of them, with their atoms relaxed again in VASP.", "check_against_measurements": "This case has no verdict of its own. r²SCAN+rVV10's medians, with zero-point energy, were compared with measurements by marks that were set beforehand. For He, Ne, H₂, O₂, Ar and N₂ in plain, melt-quenched amorphous SiO₂ they're 0.07 eV from silica glass's heats of solution on average, and five bind too strongly. That passes the mark of 0.1 eV, but is 64% of their mean size, so it shows little more than that they're small. SiO₂ of ordinary density that was built by bond switching does the same.", "known_errors": "These are in r²SCAN+rVV10, with percentages of the values' mean size. A case's cells scatter by 0.12 eV (33%) on average, as a standard deviation, so a median of five is itself rough. In cells of 22 films, nearly all of light elements, eight k-points, relaxing at the final settings, or single points in a second code (our DFT code) each moved the value by at most 0.006 eV (under 2%) on average, as did eight copies of the cell with one molecule, in the learned potential. A harder search from another seed found a site more than 0.05 eV lower in 1 of 30 cells, by 0.38 eV (57% of that one).", "film_alone": {"atoms_in_a_cell": {"O": 70, "Sn": 35}, "density_g_per_cm3": 6.69, "median_gap_at_Γ_eV": {"r²SCAN+rVV10": 1.2, "rev-vdW-DF2": 0.68, "PBE0-D3(BJ)": 2.98, "r²SCAN": 1.22}}, "definitions": "A cell's energy of solution is that of moving one molecule or atom from the vacuum to the lowest site found in that cell, and is negative where it binds. The gas has to stay whole, with no new covalent bond, though it may bind to a metal's ion, and H₂O, NH₃, HF and H₂ to any cation. The potential relaxed it from dozens of starts in each cell, and r²SCAN+rVV10 from the lowest few of those. A real film also has rare sites that cells so small lack, which could hold the first of a gas more tightly. The gas's vibrations are harmonic, with the film held. One whose force constant is negative or under 0.05 eV/Å² is listed as soft, and is raised to that wherever it's used. The film's strain energy is that of its atoms as they stand, with the gas taken away, minus the relaxed film's. Two of the film's atoms count as bonded up to 0.33 Å beyond their covalent radii's sum, but not a metal to a metal, Si or Ge, nor two cations that only share an edge. A bond is listed as broken or made only if their distance also changes by more than 0.5 Å.", "cells_with_a_value": 5, "doubts": ["Some of these results are doubtful; see the notes after them."], "free_gas_in_r²SCAN+rVV10": {"bonds_Å": [0.964, 0.965], "wavenumbers_per_cm": [1610, 3790, 3910]}, "median_energy_of_solution_eV": {"r²SCAN+rVV10": -0.74, "rev-vdW-DF2": -0.46, "PBE0-D3(BJ)": -0.79, "r²SCAN": -0.48}, "methods_with_dispersion_agree": {"on_the_sign": true, "spread_eV": 0.33, "as_a_percent_of_r²SCAN+rVV10's": 45}, "r²SCAN+rVV10's_median_with_the_gas's_zero-point_energy_eV": -0.65, "by_cell": {"cell 1": {"energy_above_the_free_gas_eV": {"r²SCAN+rVV10": -0.74, "rev-vdW-DF2": -0.24, "PBE0-D3(BJ)": -0.8, "r²SCAN": -0.48}, "r²SCAN+rVV10": {"zero-point_energy_above_the_free_gas's_eV": 0.1, "gas's_wavenumbers_per_cm": [270, 360, 480, 820, 930, 1170, 1590, 1840, 3380], "gas's_bonds_Å": [0.988, 1.075], "nearest_contacts_Å": "H···O 1.38, H···O 1.98, O···Sn 2.11, H···O 2.30, H···O 2.51, H···O 2.63", "gas's_Bader_charge": 0.02, "from_its_centre_to_the_untouched_film's_nearest_atom_Å": 1.72, "film's_largest_move_Å": "O 1.01", "film's_strain_energy_eV": 1.09, "part_of_that_which_stays_once_the_film_is_relaxed_without_the_gas_eV": 0.04, "film's_bonds_changed": {"made": {"Sn–O": 1}}, "gas's_atoms_from_its_centre_Å": "O -0.03 -0.05 0.03; H -0.23 0.44 -0.91; H 0.72 0.42 0.46", "film's_atoms_within_4_Å_of_that_centre": "Sn -1.88 0.10 1.01; O -0.74 0.98 -2.07; O 2.19 -1.24 -0.16; O -1.07 1.91 1.37; O -2.64 -0.68 -0.78; O 2.36 0.62 1.56; O -0.86 -2.32 -1.69; Sn 0.92 -2.73 -0.84; O -1.84 -1.84 1.53; O 2.02 1.42 -1.87; O 0.79 -2.78 1.23; Sn 2.29 -1.35 1.85; Sn -2.17 -0.25 -2.71; Sn 3.06 -0.40 -1.75; O 1.86 -1.87 -2.53; O -3.49 1.34 0.48; Sn 0.53 1.97 -3.21; Sn 0.10 3.60 1.31; O 1.63 3.51 -0.03; O 1.05 -1.59 3.44; O -2.67 0.49 2.92"}}, "cell 2": {"energy_above_the_free_gas_eV": {"r²SCAN+rVV10": -0.05, "rev-vdW-DF2": 0.19, "PBE0-D3(BJ)": 0.05, "r²SCAN": 0.25}, "r²SCAN+rVV10": {"zero-point_energy_above_the_free_gas's_eV": 0.13, "gas's_wavenumbers_per_cm": [290, 310, 460, 840, 960, 1160, 1660, 2620, 3070], "gas's_bonds_Å": [1.0, 1.024], "nearest_contacts_Å": "H···O 1.45, H···O 1.66, O···Sn 2.31, O···O 2.46, H···O 2.51, H···O 2.54", "gas's_Bader_charge": -0.02, "from_its_centre_to_the_untouched_film's_nearest_atom_Å": 1.99, "film's_largest_move_Å": "O 0.72", "film's_strain_energy_eV": 1.05, "film's_bonds_changed": "none", "gas's_atoms_from_its_centre_Å": "O -0.07 -0.01 0.02; H 0.67 0.46 0.51; H 0.41 -0.32 -0.83", "film's_atoms_within_4_Å_of_that_centre": "Sn -0.52 -1.63 1.61; O 1.48 -0.62 -1.76; O -2.06 -1.43 0.32; O 1.76 0.84 1.70; O 1.43 -1.83 1.22; O -1.83 1.84 0.60; O -0.94 0.14 2.52; Sn -2.71 0.44 -0.44; O -1.74 0.28 -2.26; O 0.48 2.30 -2.09; O 0.60 2.97 0.91; Sn 2.37 -2.04 -0.70; O 0.40 -3.14 -0.77; Sn 0.36 1.82 2.71; Sn -0.89 3.26 -0.41; Sn 2.27 1.10 -2.47; Sn 2.89 -0.72 2.19; O 3.09 1.94 -0.85; O 3.77 -0.82 0.35"}}, "cell 3": {"energy_above_the_free_gas_eV": {"r²SCAN+rVV10": -0.86, "rev-vdW-DF2": -0.6, "PBE0-D3(BJ)": -0.79, "r²SCAN": -0.58}, "r²SCAN+rVV10": {"zero-point_energy_above_the_free_gas's_eV": 0.1, "gas's_wavenumbers_per_cm": [260, 360, 510, 890, 1010, 1260, 1620, 1910, 3040], "gas's_bonds_Å": [1.002, 1.068], "nearest_contacts_Å": "H···O 1.34, H···O 1.64, O···Sn 2.14, H···O 2.42, O···O 2.43, H···O 2.49", "gas's_Bader_charge": 0.02, "from_its_centre_to_the_untouched_film's_nearest_atom_Å": 1.91, "film's_largest_move_Å": "O 0.66", "film's_strain_energy_eV": 0.98, "film's_bonds_changed": "none", "gas's_atoms_from_its_centre_Å": "O -0.03 0.04 -0.05; H -0.42 -0.26 0.83; H 0.96 -0.36 -0.03", "film's_atoms_within_4_Å_of_that_centre": "Sn -1.11 -0.92 -1.64; O 2.11 -1.03 -0.01; O -1.76 1.14 -1.35; O -1.14 -0.91 2.14; O -1.20 -2.42 -0.18; O 0.80 -1.41 -2.21; O 1.97 0.25 2.15; Sn -1.01 2.98 -1.19; O 1.52 2.98 0.58; O -0.66 1.58 3.03; Sn -2.39 0.50 2.56; Sn -1.03 -2.88 1.82; Sn 2.57 -1.74 1.79; Sn 2.09 -2.69 -1.18; O -3.55 0.41 0.60; O 0.87 3.00 -1.86; O 3.09 1.71 -0.87; O 0.92 -2.63 2.40; Sn 3.00 1.88 1.27; O -3.15 -0.97 -1.99; O -1.07 3.66 0.66; O -1.02 -0.32 -3.73; O 1.72 0.89 -3.38"}}, "cell 4": {"energy_above_the_free_gas_eV": {"r²SCAN+rVV10": -0.71, "rev-vdW-DF2": -0.46, "PBE0-D3(BJ)": -0.6, "r²SCAN": -0.42}, "r²SCAN+rVV10": {"zero-point_energy_above_the_free_gas's_eV": 0.11, "gas's_wavenumbers_per_cm": [340, 380, 470, 890, 1030, 1260, 1550, 2000, 3120], "gas's_bonds_Å": [0.997, 1.06], "nearest_contacts_Å": "H···O 1.40, H···O 1.64, O···Sn 2.20, H···O 2.37, O···O 2.44, H···O 2.49", "gas's_Bader_charge": 0.0, "from_its_centre_to_the_untouched_film's_nearest_atom_Å": 2.27, "film's_largest_move_Å": "O 0.27", "film's_strain_energy_eV": 0.81, "film's_bonds_changed": "none", "gas's_atoms_from_its_centre_Å": "O 0.03 -0.04 -0.04; H -0.73 -0.28 0.66; H 0.24 0.93 0.02", "film's_atoms_within_4_Å_of_that_centre": "Sn -0.71 -0.31 -2.09; O -1.78 -0.69 1.49; O 0.98 -1.55 -1.71; O 0.41 2.46 -0.54; O -2.09 1.04 -1.18; O 2.41 -0.02 1.05; Sn 1.90 -1.81 0.22; O -0.26 1.57 2.24; O 0.15 -2.60 0.91; O -2.13 -1.44 -1.32; O 0.43 1.08 -3.01; Sn 1.72 1.02 2.72; Sn -3.42 -0.26 -0.10; Sn -1.60 2.96 -0.97; Sn 1.81 2.39 -2.00; Sn -2.19 0.66 2.99; Sn -1.16 -2.44 2.66; O 0.97 -0.56 3.73; Sn 0.18 3.52 1.77; O 2.09 2.80 1.86; O 3.56 1.48 -0.94"}}, "cell 5": {"energy_above_the_free_gas_eV": {"r²SCAN+rVV10": -1.3, "rev-vdW-DF2": -0.88, "PBE0-D3(BJ)": -1.26, "r²SCAN": -1.03}, "r²SCAN+rVV10": {"zero-point_energy_above_the_free_gas's_eV": 0.1, "gas's_wavenumbers_per_cm": [300, 370, 430, 830, 910, 1260, 1570, 1850, 3420], "gas's_bonds_Å": [0.988, 1.076], "nearest_contacts_Å": "H···O 1.38, H···O 2.03, H···O 2.11, O···Sn 2.22, O···Sn 2.42, H···O 2.47", "gas's_Bader_charge": 0.01, "from_its_centre_to_the_untouched_film's_nearest_atom_Å": 2.3, "film's_largest_move_Å": "O 0.35", "film's_strain_energy_eV": 0.5, "film's_bonds_changed": "none", "gas's_atoms_from_its_centre_Å": "O -0.02 0.01 -0.07; H 0.11 -0.88 0.52; H 0.21 0.72 0.57", "film's_atoms_within_4_Å_of_that_centre": "Sn -2.22 -0.01 -0.38; O 0.15 -1.90 1.45; Sn 2.04 0.19 -1.33; O 2.26 1.16 0.39; O -1.59 1.27 -1.90; O 0.27 1.05 2.58; O 2.29 -1.58 -0.41; O 0.80 -0.56 -2.66; O -2.22 -0.06 1.83; O -2.01 2.05 0.41; O -2.28 -1.98 -0.02; O 1.71 2.13 -1.95; Sn 0.61 -0.98 3.20; O -2.16 -1.04 -2.47; Sn -1.52 2.02 2.38; Sn -2.02 -2.37 1.88; Sn -0.94 0.21 -3.54; O 0.54 3.61 0.57; Sn 1.41 -3.37 0.60; Sn 2.25 3.16 -0.25; O 2.64 -0.36 2.91"}}}, "notes_on_the_results": {"doubts": ["The gas broke up or bonded to the film in 422 of the learned potential's 926 relaxations to a site, and in r²SCAN+rVV10's runs at 1 of 12 sites. Those runs are left out. Many starts force it into tight places, so that share isn't a likelihood. Such a reaction could hold it more tightly, or carry it through in another form."]}, "run_times": ["r²SCAN+rVV10 relaxation and vibrations of the free gas, in VASP (3 atoms): 507 s on 16 vCPUs (Intel Xeon).", "single points in r²SCAN+rVV10, then rev-vdW-DF2, then r²SCAN, then PBE0-D3(BJ), in VASP, 12 runs (3 to 108 atoms): 158 to 11,891 s each on 16 vCPUs (AMD EPYC, Intel Xeon).", "r²SCAN+rVV10 relaxation of the film alone, in VASP, 10 runs (105 atoms): 371 to 1,744 s each on 16 vCPUs (AMD EPYC, Intel Xeon).", "the search for sites and paths with the learned potential PET-MAD-S 1.6, 5 runs (108 atoms): 1,198 to 3,543 s each on 16 vCPUs (AMD EPYC, Intel Xeon).", "r²SCAN+rVV10 relaxation of the gas at a site, in VASP, 12 runs (108 atoms): 355 to 1,826 s each on 16 vCPUs (AMD EPYC, Intel Xeon).", "r²SCAN+rVV10 search for the saddle at a top, in VASP, 11 runs (108 atoms): 711 to 8,792 s each on 16 vCPUs (AMD EPYC, Intel Xeon).", "single points in r²SCAN+rVV10, in VASP, 6 runs (105 atoms): 573 to 1,038 s each on 16 vCPUs (AMD EPYC, Intel Xeon).", "r²SCAN+rVV10 vibrations of the gas in the held film, in VASP, 6 runs (108 atoms): 1,662 to 3,540 s each on 16 vCPUs (AMD EPYC, Intel Xeon).", "r²SCAN+rVV10 relaxations from both sides of the highest top, in VASP (108 atoms): 4,211 s on 16 vCPUs (AMD EPYC)."]}